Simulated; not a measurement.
{"material": "amorphous SiO₂/largely crystalline HfO₂ with an oxide layer of 75% Mo and 25% Ta", "family": "dipole layers between amorphous silica and largely crystalline hafnia", "design": {"dopant": "Ta", "codopant": "Mo", "share": 75}, "added_cations_1e14_per_cm2": {"Mo": 5.44, "Ta": 1.81}, "method": "Learned potentials made this structure. NEP89 quenched the two films, and PET-MAD relaxed them, and then, with every mass set to 25 u, melted the middle of the stack at 5000 K, held it at 3200 K for 4.5 ps, cooled it to 1400 K in 9 ps and then to 100 K, and relaxed it. r²SCAN at 500 eV (PAW, Γ point, dipole correction) then relaxed it for up to 12 steps, towards 0.12 eV/Å. Atoms tagged 0 stayed where the potentials put them, and those tagged 2 moved as one body. The undoped stacks' and crystalline oxides' values were calculated beforehand in the DFT code, with the same PAW files. A threshold shift is the vacuum step of a blank, which is the same stack with a layer of HfO₂, less this stack's.", "check_against_measurements": "This method missed its check: for six elements, differences between mean shifts were 0.32 V off, where 0.25 was allowed and predicting no change gives 0.44. That supports a large change's direction, and not its size. The other quantities are unchecked. No measured shift was compared for Mo.", "limits": "There is no silicon channel, gate metal or fixed charge, and the layer was put at the interface by hand. The potentials have no explicit long-range electrostatics. PET-MAD's energies favour large dipoles more than r²SCAN's do, so it probably exaggerates differences between layers. The slab's free faces can set its gap. The melt's height is fixed by an assumed volume for each oxide, which the added thickness mostly repeats.", "note": "This is one small glass. Its step scatters from glass to glass by 0.6 to 1.2 V, depending on the layer, so only the mean of many is a prediction. A state's shares are as the DFT code divides it among the atoms, and another division would give other shares.", "zero_of_the_shifts": "The blank only adds HfO₂ to HfO₂, which should shift nothing, yet its vacuum step lies 0.26 ± 0.05 V from that of the stack with no layer, for an unknown cause. So the zero of these shifts is unsure by about that much, and those from the blank were mostly more negative than the measured ones.", "threshold_shift_of_all_cells_V": {"mean": -0.42, "standard_error": 0.08, "cells": 127, "mean_from_the_stack_with_no_layer": -0.156}, "r2SCAN": {"vacuum_step_hafnia_less_silica_eV": -1.991, "slab_gap_eV": 2.462, "highest_filled_state_shares": {"O": 0.96, "Si": 0.0, "Hf": 0.04, "Mo": 0.0, "Ta": 0.0}, "lowest_empty_state_shares": {"O": 0.4, "Si": 0.0, "Hf": 0.02, "Mo": 0.57, "Ta": 0.01}, "threshold_shift_V": 0.406, "largest_force_left_eV_per_angstrom": 0.424, "dopants": {"Mo": {"effective_coordination_number": 4.01, "oxygen_bond_angstrom": 1.792, "share_of_its_oxygens_on_Si": 0.04, "share_of_its_oxygens_on_Hf": 0.33}, "Ta": {"effective_coordination_number": 4.8, "oxygen_bond_angstrom": 1.932, "share_of_its_oxygens_on_Si": 0.09, "share_of_its_oxygens_on_Hf": 0.36}}, "Si_O_Si_bridges": 47, "oxygens_on_one_Si": 2, "O_O_bonds": 0}, "structure_from_the_learned_potentials": {"cell_angstrom": [10.5, 10.5, 31.0], "elements": "O O Si O O O O Si O O O Si O O O Si O Si Si O O O O O O O Si O Si Si O O O Si O O Si O Si O Si O O O O Si O O Si O Si O O O O Si O O Si O O Si Si O O Si Si O Si Si O O O Hf O Hf O Hf Hf Hf Hf Hf O O O O O Hf O O O O O O O Hf O Hf O Hf O Hf O O Hf O Hf O Hf O O O Hf O O O O Hf O O O O O Hf O Hf Hf O O O Hf O Hf O O O O Hf O Hf O O O O Mo O O Mo O O O O O O Ta O O Mo O O O O O O O O Mo O Mo Mo O O O Ta O", "tags": "0111011001111001111101001101100101010000011001100000110001111011000011011112221212222212111212112221222111221211112221221212112112111111222221211111111111111111111111111111111", "positions_angstrom": [[8.967, 6.445, 8.473], [9.033, 0.352, 12.744], [0.352, 3.543, 13.635], [4.744, 6.934, 9.953], [9.405, 0.626, 8.359], [8.218, 6.314, 12.698], [9.183, 4.899, 10.592], [9.169, 3.607, 6.604], [5.308, 5.463, 5.646], [4.207, 4.225, 12.437], [7.456, 8.84, 12.68], [7.188, 7.382, 12.05], [3.672, 8.611, 11.98], [7.286, 8.563, 8.237], [1.901, 3.538, 7.886], [0.108, 0.669, 12.3], [8.091, 10.29, 10.411], [2.1, 4.388, 9.249], [9.54, 10.332, 9.718], [2.594, 9.649, 9.956], [4.008, 9.13, 7.726], [3.728, 4.616, 9.313], [6.119, 5.39, 8.078], [0.86, 5.498, 9.147], [6.18, 0.377, 11.761], [5.724, 2.478, 13.494], [3.455, 10.267, 8.722], [6.975, 4.226, 11.967], [2.744, 9.876, 11.569], [6.698, 5.622, 6.526], [3.082, 10.198, 5.564], [0.027, 0.701, 10.658], [2.336, 0.606, 7.898], [7.681, 10.273, 11.966], [7.866, 4.524, 6.179], [0.535, 2.002, 13.11], [9.377, 0.523, 6.732], [7.292, 7.122, 6.171], [1.704, 3.716, 6.284], [3.676, 7.601, 5.43], [1.979, 0.696, 6.303], [1.362, 10.082, 12.424], [5.64, 6.943, 12.297], [3.804, 6.419, 7.61], [4.608, 0.813, 9.244], [2.696, 4.624, 12.01], [5.377, 2.622, 10.823], [8.884, 2.026, 6.28], [8.414, 7.812, 9.148], [9.402, 3.874, 8.19], [4.685, 5.792, 8.801], [0.396, 0.261, 6.155], [1.987, 3.8, 10.764], [1.602, 4.454, 13.165], [2.661, 4.949, 5.721], [9.754, 5.168, 9.094], [0.123, 4.007, 5.922], [9.419, 4.005, 13.028], [5.595, 3.439, 12.196], [2.938, 6.204, 11.703], [7.595, 7.427, 10.483], [7.172, 8.71, 6.603], [8.472, 4.844, 12.049], [3.65, 0.727, 11.708], [8.358, 9.813, 6.234], [4.127, 9.036, 6.109], [3.829, 6.07, 6.028], [2.122, 2.226, 5.727], [4.232, 7.168, 11.497], [4.997, 1.068, 10.848], [5.762, 9.239, 5.937], [9.754, 8.737, 9.404], [9.182, 1.723, 19.865], [7.575, 3.001, 19.986], [0.404, 6.802, 21.372], [3.854, 9.314, 24.035], [0.352, 5.433, 25.515], [2.101, 1.477, 25.138], [3.898, 8.374, 20.225], [7.35, 4.07, 24.045], [5.661, 5.738, 21.432], [2.102, 6.73, 25.143], [9.092, 5.48, 23.563], [7.354, 7.878, 25.57], [9.09, 0.229, 23.552], [0.352, 7.875, 25.565], [3.894, 9.586, 21.874], [0.352, 4.067, 24.04], [7.289, 9.634, 21.914], [6.809, 0.863, 18.134], [7.423, 1.627, 21.602], [5.605, 8.199, 23.754], [9.064, 9.473, 20.009], [2.101, 5.479, 23.559], [0.372, 4.329, 21.952], [0.25, 8.337, 20.076], [7.349, 2.625, 25.567], [7.351, 9.316, 24.035], [9.098, 2.953, 23.751], [9.086, 5.64, 21.439], [9.101, 8.2, 23.751], [0.351, 9.315, 24.036], [7.346, 0.183, 25.509], [9.229, 4.278, 19.983], [7.321, 8.352, 20.334], [0.314, 9.531, 21.884], [9.098, 1.479, 25.137], [5.6, 2.953, 23.753], [2.048, 0.375, 21.464], [5.603, 5.482, 23.561], [3.949, 4.354, 21.661], [7.479, 7.969, 18.185], [0.315, 2.942, 20.298], [3.78, 4.213, 18.333], [3.853, 0.18, 25.508], [2.103, 2.95, 23.748], [0.352, 2.623, 25.56], [9.11, 0.435, 21.463], [5.599, 0.23, 23.549], [3.852, 7.874, 25.565], [7.308, 4.335, 21.787], [2.102, 8.2, 23.751], [7.339, 6.9, 21.789], [5.603, 6.729, 25.148], [5.593, 7.186, 19.929], [3.632, 2.87, 20.028], [5.6, 1.476, 25.138], [4.552, 0.724, 16.146], [2.451, 6.796, 19.567], [0.344, 0.182, 25.508], [5.604, 0.698, 21.475], [0.309, 1.555, 21.827], [2.15, 5.676, 21.471], [6.768, 5.03, 19.308], [2.054, 9.353, 20.048], [0.42, 2.905, 18.188], [7.349, 5.433, 25.525], [9.101, 6.73, 25.147], [3.849, 2.622, 25.567], [3.852, 4.066, 24.042], [2.099, 0.227, 23.555], [3.782, 1.58, 21.676], [3.852, 5.432, 25.517], [6.159, 6.272, 16.822], [2.554, 5.494, 18.189], [5.08, 3.584, 16.047], [0.28, 3.903, 15.22], [0.198, 9.445, 16.746], [1.285, 0.189, 17.112], [5.63, 2.518, 20.185], [4.096, 8.812, 17.992], [0.322, 8.173, 18.058], [8.835, 6.872, 19.792], [4.022, 1.249, 18.726], [9.948, 3.712, 16.928], [9.559, 2.006, 16.028], [8.873, 5.51, 17.21], [4.694, 2.266, 15.06], [1.946, 1.755, 19.988], [0.615, 8.786, 15.246], [3.402, 6.552, 17.064], [3.094, 2.478, 14.581], [3.832, 6.891, 21.685], [1.935, 4.351, 19.945], [5.601, 9.797, 19.896], [4.41, 7.708, 14.926], [4.974, 7.724, 16.493], [8.141, 3.006, 17.709], [7.522, 6.205, 18.124], [8.046, 1.26, 16.734], [6.042, 9.117, 16.485], [6.988, 1.342, 15.419], [1.019, 5.203, 17.418], [5.043, 0.065, 17.852], [8.893, 10.115, 16.744]]}, "structure_after_r2SCAN": {"cell_angstrom": [10.5, 10.5, 31.0], "elements": "O O Si O O O O Si O O O Si O O O Si O Si Si O O O O O O O Si O Si Si O O O Si O O Si O Si O Si O O O O Si O O Si O Si O O O O Si O O Si O O Si Si O O Si Si O Si Si O O O Hf O Hf O Hf Hf Hf Hf Hf O O O O O Hf O O O O O O O Hf O Hf O Hf O Hf O O Hf O Hf O Hf O O O Hf O O O O Hf O O O O O Hf O Hf Hf O O O Hf O Hf O O O O Hf O Hf O O O O Mo O O Mo O O O O O O Ta O O Mo O O O O O O O O Mo O Mo Mo O O O Ta O", "tags": "0111011001111001111101001101100101010000011001100000110001111011000011011112221212222212111212112221222111221211112221221212112112111111222221211111111111111111111111111111111", "positions_angstrom": [[8.967, 6.445, 8.473], [9.1, 0.289, 12.71], [0.409, 3.379, 13.588], [4.754, 6.912, 9.97], [9.405, 0.626, 8.359], [8.276, 6.252, 12.698], [9.169, 4.857, 10.584], [9.169, 3.607, 6.604], [5.308, 5.463, 5.646], [4.236, 4.019, 12.538], [7.55, 8.78, 12.695], [7.257, 7.331, 12.057], [3.694, 8.527, 12.006], [7.286, 8.563, 8.237], [1.901, 3.538, 7.886], [0.166, 0.559, 12.237], [8.127, 10.269, 10.409], [2.102, 4.381, 9.262], [9.562, 10.298, 9.688], [2.64, 9.605, 9.96], [4.008, 9.13, 7.726], [3.729, 4.614, 9.315], [6.119, 5.39, 8.078], [0.86, 5.498, 9.147], [6.195, 0.245, 11.75], [5.853, 2.302, 13.574], [3.455, 10.267, 8.722], [7.022, 4.135, 12.089], [2.786, 9.794, 11.572], [6.698, 5.622, 6.526], [3.082, 10.198, 5.564], [0.101, 0.61, 10.61], [2.336, 0.606, 7.898], [7.725, 10.208, 11.964], [7.866, 4.524, 6.179], [0.652, 1.905, 12.957], [9.377, 0.523, 6.732], [7.292, 7.122, 6.171], [1.704, 3.716, 6.284], [3.676, 7.601, 5.43], [1.979, 0.696, 6.303], [1.39, 9.953, 12.413], [5.713, 6.898, 12.3], [3.804, 6.419, 7.61], [4.608, 0.813, 9.244], [2.759, 4.514, 12.077], [5.462, 2.529, 10.9], [8.884, 2.026, 6.28], [8.414, 7.812, 9.148], [9.402, 3.874, 8.19], [4.685, 5.792, 8.801], [0.396, 0.261, 6.155], [2.01, 3.789, 10.789], [1.685, 4.314, 13.26], [2.661, 4.949, 5.721], [9.754, 5.168, 9.094], [0.123, 4.007, 5.922], [9.513, 3.942, 13.0], [5.661, 3.304, 12.3], [3.053, 6.082, 11.79], [7.621, 7.416, 10.489], [7.172, 8.71, 6.603], [8.517, 4.776, 12.065], [3.686, 0.65, 11.733], [8.358, 9.813, 6.234], [4.127, 9.036, 6.109], [3.829, 6.07, 6.028], [2.122, 2.226, 5.727], [4.29, 7.098, 11.53], [5.028, 0.991, 10.852], [5.762, 9.239, 5.937], [9.769, 8.712, 9.376], [9.406, 0.692, 19.676], [7.782, 1.976, 19.784], [0.587, 5.765, 21.058], [4.086, 8.281, 23.814], [0.585, 4.4, 25.293], [2.333, 0.444, 24.917], [4.144, 7.382, 19.976], [7.582, 3.037, 23.824], [5.899, 4.713, 21.185], [2.335, 5.697, 24.922], [9.324, 4.447, 23.342], [7.586, 6.845, 25.348], [9.322, -0.804, 23.33], [0.584, 6.842, 25.344], [4.13, 8.57, 21.647], [0.584, 3.034, 23.819], [7.518, 8.624, 21.699], [7.01, -0.264, 17.715], [7.647, 0.605, 21.4], [5.837, 7.166, 23.533], [9.305, 8.413, 19.811], [2.333, 4.446, 23.338], [0.578, 3.312, 21.732], [0.539, 7.356, 19.838], [7.582, 1.592, 25.346], [7.584, 8.283, 23.814], [9.331, 1.92, 23.53], [9.288, 4.611, 21.205], [9.333, 7.167, 23.53], [0.583, 8.282, 23.815], [7.579, -0.85, 25.288], [9.452, 3.259, 19.73], [7.521, 7.38, 20.097], [0.566, 8.502, 21.664], [9.33, 0.446, 24.916], [5.832, 1.92, 23.532], [2.29, -0.623, 21.25], [5.836, 4.449, 23.34], [4.183, 3.34, 21.409], [7.606, 7.007, 17.925], [0.536, 1.916, 20.078], [3.842, 3.213, 18.025], [4.086, -0.853, 25.287], [2.336, 1.917, 23.527], [0.584, 1.59, 25.339], [9.338, -0.595, 21.251], [5.831, -0.803, 23.328], [4.085, 6.841, 25.344], [7.562, 3.3, 21.591], [2.334, 7.167, 23.53], [7.542, 5.898, 21.571], [5.836, 5.696, 24.926], [5.83, 6.162, 19.652], [3.862, 1.836, 19.728], [5.832, 0.443, 24.917], [4.776, -0.102, 15.822], [2.66, 5.804, 19.381], [0.576, -0.851, 25.286], [5.831, -0.328, 21.249], [0.548, 0.528, 21.613], [2.392, 4.661, 21.258], [6.849, 3.961, 19.208], [2.3, 8.374, 19.813], [0.631, 1.883, 17.969], [7.581, 4.4, 25.304], [9.333, 5.697, 24.926], [4.081, 1.589, 25.346], [4.084, 3.033, 23.82], [2.331, -0.806, 23.334], [4.006, 0.574, 21.421], [4.084, 4.399, 25.296], [6.124, 5.283, 16.726], [2.625, 4.511, 17.996], [5.798, 2.503, 16.401], [0.257, 3.354, 15.191], [0.31, 8.182, 16.297], [1.576, -1.199, 16.259], [5.854, 1.43, 19.925], [4.262, 7.833, 17.773], [0.487, 7.194, 17.836], [8.857, 5.775, 19.52], [4.238, 0.244, 18.423], [10.042, 2.779, 16.856], [9.744, 1.163, 15.767], [8.806, 4.483, 17.038], [5.034, 1.667, 15.15], [2.172, 0.736, 19.754], [0.463, 7.187, 14.942], [3.339, 5.632, 16.834], [3.463, 2.289, 15.092], [4.078, 5.885, 21.44], [2.151, 3.34, 19.754], [5.834, 8.789, 19.667], [4.443, 6.474, 14.666], [4.984, 6.664, 16.235], [8.329, 1.904, 17.568], [7.554, 5.234, 18.012], [8.279, 0.263, 16.386], [6.036, 8.073, 16.086], [7.242, 0.424, 15.055], [0.982, 4.301, 17.457], [5.217, -0.931, 17.469], [9.136, 9.129, 16.3]]}, "run_times": ["melt and quench of 2 cells with the learned potential PET-MAD, 64 runs (175 atoms): 2,414 to 6,155 s each on 4 vCPUs (AMD EPYC, Intel Xeon).", "r²SCAN relaxation, 128 runs (175 atoms): 132 to 1,248 s each on 16 vCPUs (AMD EPYC, Intel Xeon).", "HSE06 single point, 4 runs (175 atoms): 655 to 1,782 s each on 16 vCPUs (AMD EPYC, Intel Xeon)."]}